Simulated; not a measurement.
{"material": "amorphous Sc₀.₆La₀.₄O₁.₅ on 4H-SiC", "family": "amorphous insulators on GaN and silicon carbide", "design": {"channel": "4H-SiC", "host": "Sc", "guest": "La", "share": 0.4, "nitrogen": 0}, "what": "one cell of amorphous Sc₀.₆La₀.₄O₁.₅", "formula": "La16Sc24O60", "method": "Quenched from the melt with the learned potential PET-MAD, which also gave the vibrations, and relaxed with its cell in r²SCAN (our DFT code). The gap with vibrations is from one snapshot, so its difference from the gap at rest is noisy. A gap is at Γ. It passes over one filled level for every 20 anions, and up to as many empty ones that are spread over fewer than ten atoms. The optical permittivity is from r²SCAN in VASP.", "check_against_measurements": {"summary": "Barriers for holes were compared with 18 photoemission values from three groups, mostly of simple oxides on GaN. A change of insulator within one group's values was 0.63 eV off, against 1.03 eV for predicting no change, but among the metal oxides alone it was hardly better than predicting no change. Barriers for electrons failed the same check (1.6 eV off, no better than no change), and oxynitrides, the interface's own dipole and the other properties are unchecked.", "properties": {"barrier for holes": {"bar": "missed, with an error in a change of 0.63 eV, where 0.5 was allowed and predicting no change gives 1.03", "least_change_taken_as_resolved": "0.65 eV"}}, "failed": {"barrier for electrons": "an error in a change of 1.63 eV, against a bar of 0.50 and 1.60 for predicting no change"}}, "known_limit": "Against 12 measured cases on GaN and SiC, ten of this method's conduction edges were within about 0.8 eV, as often high as low. MgO's was about 3 eV too low, and that of an oxide of Al and Ti 1.5 eV too high. So a change in the barrier for electrons between insulators was no better than predicting none.", "caveats": ["By our own rule, a cell is partly crystallised if its cations' strongest Bragg peak is over half a perfect crystal's. Glassy ones have 0.15 to 0.4 of it, and some lie between.", "The hybrid's gaps of these glasses can miss those of real films by about 2 eV either way. Silica's is 9.9 eV against a measured 8.9 (Afanas'ev and Stesmans, 2000), and MgO's barriers on GaN are 2.3 eV for holes and 0.1 for electrons, against a measured 1.2 and 2.8 (Supardan and colleagues, 2019)."], "quench_ps": 13.8, "partly_crystallised": false, "density_g_cm3": 4.802, "optical_permittivity_zz": 4.124, "gap_ev": {"r2scan": 4.236, "hse06": 5.261, "dielectric_dependent_pbe0": 5.942, "dielectric_dependent_pbe0_with_vibrations": 5.715}, "cations": {"La": {"anions_around": 7.188, "median_bond_angstrom": 2.502}, "Sc": {"anions_around": 5.542, "median_bond_angstrom": 2.087}}, "largest_force_left_ev_angstrom": 0.037, "structure_from_learned_potential": {"lattice_angstrom": [[11.381, 0.0, 0.0], [0.0, 11.381, 0.0], [0.0, 0.0, 11.381]], "sites_fractional": [["La", 0.3073, 0.6848, 0.7733], ["La", 0.9533, 0.7727, 0.8752], ["La", 0.9607, 0.3014, 0.0719], ["Sc", 0.0233, 0.9945, 0.1151], ["Sc", 0.8139, 0.7809, 0.597], ["O", 0.7535, 0.7441, 0.7682], ["O", 0.9061, 0.5533, 0.6521], ["La", 0.7296, 0.1107, 0.2056], ["O", 0.8977, 0.3337, 0.8228], ["O", 0.007, 0.4838, 0.41], ["O", 0.0383, 0.1476, 0.2008], ["O", 0.2606, 0.5843, 0.1584], ["O", 0.6429, 0.562, 0.1731], ["La", 0.4777, 0.1848, 0.7437], ["O", 0.1577, 0.6892, 0.3768], ["O", 0.875, 0.9278, 0.7336], ["O", 0.0735, 0.159, 0.9287], ["O", 0.4236, 0.3692, 0.4445], ["Sc", 0.7311, 0.0058, 0.7926], ["O", 0.7592, 0.2434, 0.0385], ["Sc", 0.7185, 0.3132, 0.8918], ["O", 0.4872, 0.8528, 0.4508], ["La", 0.9757, 0.6171, 0.2448], ["O", 0.0881, 0.4405, 0.9724], ["Sc", 0.0107, 0.4882, 0.8205], ["O", 0.5161, 0.6248, 0.7504], ["Sc", 0.8166, 0.2848, 0.665], ["Sc", 0.4911, 0.2251, 0.3778], ["O", 0.426, 0.3886, 0.7067], ["O", 0.4612, 0.1202, 0.5468], ["O", 0.3218, 0.2779, 0.0738], ["O", 0.2617, 0.8935, 0.3584], ["O", 0.9549, 0.1711, 0.6398], ["Sc", 0.735, 0.8477, 0.0739], ["O", 0.2206, 0.0197, 0.1144], ["Sc", 0.7081, 0.4049, 0.2408], ["Sc", 0.587, 0.9757, 0.523], ["Sc", 0.4849, 0.9469, 0.9883], ["O", 0.5383, 0.2994, 0.9112], ["O", 0.7043, 0.1757, 0.7628], ["Sc", 0.7518, 0.5641, 0.7493], ["O", 0.7052, 0.6337, 0.5688], ["O", 0.6794, 0.4082, 0.6909], ["O", 0.8397, 0.3346, 0.5062], ["O", 0.3754, 0.5254, 0.9515], ["La", 0.5297, 0.5027, 0.552], ["La", 0.6507, 0.713, 0.3641], ["Sc", 0.3321, 0.7522, 0.4485], ["O", 0.0985, 0.8677, 0.9863], ["O", 0.8588, 0.4783, 0.143], ["Sc", 0.4846, 0.2233, 0.0599], ["O", 0.8517, 0.9854, 0.0817], ["O", 0.4345, 0.6286, 0.3632], ["La", 0.0865, 0.6229, 0.5683], ["O", 0.5372, 0.0648, 0.1159], ["O", 0.7322, 0.881, 0.4894], ["O", 0.1142, 0.3926, 0.7112], ["O", 0.2632, 0.7752, 0.6052], ["O", 0.0334, 0.8595, 0.2337], ["Sc", 0.2198, 0.1833, 0.1887], ["Sc", 0.5027, 0.4667, 0.8465], ["Sc", 0.2643, 0.3655, 0.6257], ["O", 0.4053, 0.8352, 0.1129], ["O", 0.5996, 0.9453, 0.7004], ["O", 0.4142, 0.8335, 0.8635], ["O", 0.6775, 0.4775, 0.3956], ["La", 0.9951, 0.2653, 0.4029], ["Sc", 0.7609, 0.5839, 0.0317], ["Sc", 0.9907, 0.9958, 0.6182], ["Sc", 0.2374, 0.4389, 0.0549], ["O", 0.8529, 0.6654, 0.3835], ["O", 0.1308, 0.0155, 0.7089], ["O", 0.5696, 0.2864, 0.2192], ["O", 0.8771, 0.5823, 0.8876], ["O", 0.2621, 0.2009, 0.7132], ["O", 0.1523, 0.3597, 0.2073], ["O", 0.6524, 0.9328, 0.9308], ["O", 0.8624, 0.7263, 0.0758], ["O", 0.6422, 0.8554, 0.2172], ["La", 0.446, 0.9632, 0.2725], ["La", 0.2545, 0.0889, 0.5255], ["La", 0.4728, 0.635, 0.1102], ["Sc", 0.0732, 0.2226, 0.7625], ["O", 0.065, 0.0341, 0.4563], ["O", 0.8325, 0.273, 0.2668], ["O", 0.6709, 0.4874, 0.9099], ["O", 0.4162, 0.0889, 0.9165], ["O", 0.6009, 0.0791, 0.3691], ["O", 0.3449, 0.1499, 0.3141], ["La", 0.2112, 0.7946, 0.1496], ["La", 0.2647, 0.4736, 0.3533], ["O", 0.1914, 0.2829, 0.4834], ["La", 0.2186, 0.0233, 0.8948], ["Sc", 0.587, 0.7789, 0.8184], ["Sc", 0.0848, 0.8675, 0.3987], ["Sc", 0.8307, 0.5104, 0.4865], ["O", 0.0994, 0.6505, 0.79], ["O", 0.99, 0.8173, 0.5499], ["O", 0.2773, 0.5351, 0.56], ["O", 0.6244, 0.7163, 0.9878]]}, "structure_after_r2scan": {"lattice_angstrom": [[11.242, -0.065, 0.111], [-0.065, 11.459, 0.285], [0.111, 0.285, 11.448]], "sites_fractional": [["La", 0.308, 0.6865, 0.7868], ["La", 0.9588, 0.7687, 0.8714], ["La", 0.9535, 0.3034, 0.0784], ["Sc", 0.0286, 0.0082, 0.0857], ["Sc", 0.7941, 0.8069, 0.6097], ["O", 0.7598, 0.7348, 0.7781], ["O", 0.8998, 0.5061, 0.6574], ["La", 0.7328, 0.099, 0.2085], ["O", 0.9005, 0.3234, 0.8409], ["O", 0.0125, 0.4835, 0.4077], ["O", 0.0409, 0.1447, 0.1871], ["O", 0.242, 0.5859, 0.1603], ["O", 0.6381, 0.5488, 0.1699], ["La", 0.4815, 0.2093, 0.7324], ["O", 0.149, 0.7049, 0.3761], ["O", 0.878, 0.9298, 0.7422], ["O", 0.069, 0.1317, 0.9315], ["O", 0.4263, 0.3523, 0.481], ["Sc", 0.7349, 0.0134, 0.7908], ["O", 0.7233, 0.2542, 0.0522], ["Sc", 0.7125, 0.3138, 0.8924], ["O", 0.4846, 0.8489, 0.4456], ["La", 0.9883, 0.6115, 0.2365], ["O", 0.0942, 0.4265, 0.9692], ["Sc", 0.0108, 0.4838, 0.823], ["O", 0.5193, 0.6312, 0.7532], ["Sc", 0.8246, 0.3029, 0.6672], ["Sc", 0.491, 0.222, 0.3909], ["O", 0.4073, 0.4086, 0.7176], ["O", 0.4636, 0.1064, 0.5544], ["O", 0.3376, 0.2919, 0.0872], ["O", 0.2545, 0.9068, 0.3713], ["O", 0.9581, 0.1706, 0.6554], ["Sc", 0.7425, 0.8493, 0.0673], ["O", 0.2398, 0.0239, 0.1068], ["Sc", 0.7107, 0.4054, 0.2529], ["Sc", 0.5829, 0.9686, 0.5184], ["Sc", 0.4855, 0.9552, 0.9871], ["O", 0.5312, 0.3034, 0.9093], ["O", 0.7046, 0.1821, 0.7627], ["Sc", 0.7528, 0.5623, 0.7482], ["O", 0.721, 0.643, 0.571], ["O", 0.6686, 0.4071, 0.6968], ["O", 0.8337, 0.3312, 0.502], ["O", 0.3755, 0.5347, 0.9598], ["La", 0.5231, 0.5101, 0.5528], ["La", 0.6596, 0.7239, 0.3623], ["Sc", 0.3256, 0.7496, 0.4421], ["O", 0.1088, 0.8649, 0.9775], ["O", 0.8611, 0.4768, 0.1466], ["Sc", 0.5114, 0.2474, 0.079], ["O", 0.8519, 0.9937, 0.0679], ["O", 0.4306, 0.6285, 0.3565], ["La", 0.0829, 0.6235, 0.567], ["O", 0.5333, 0.0775, 0.1085], ["O", 0.7315, 0.8852, 0.4691], ["O", 0.1113, 0.3916, 0.713], ["O", 0.2713, 0.7459, 0.604], ["O", 0.0353, 0.877, 0.2243], ["Sc", 0.2253, 0.1815, 0.1832], ["Sc", 0.4986, 0.4726, 0.8518], ["Sc", 0.2581, 0.3623, 0.6234], ["O", 0.4134, 0.8375, 0.1219], ["O", 0.6357, 0.9196, 0.6868], ["O", 0.4156, 0.8311, 0.873], ["O", 0.6744, 0.4827, 0.4044], ["La", 0.9939, 0.26, 0.4015], ["Sc", 0.7595, 0.5827, 0.0315], ["Sc", 0.9958, 0.995, 0.6215], ["Sc", 0.2378, 0.4409, 0.0602], ["O", 0.8536, 0.6562, 0.3638], ["O", 0.149, 0.9776, 0.6895], ["O", 0.5666, 0.2959, 0.2405], ["O", 0.8804, 0.576, 0.8888], ["O", 0.2511, 0.1953, 0.7156], ["O", 0.1438, 0.3544, 0.2077], ["O", 0.652, 0.9322, 0.9258], ["O", 0.8672, 0.7248, 0.0679], ["O", 0.6544, 0.8698, 0.2117], ["La", 0.4389, 0.9707, 0.2703], ["La", 0.2527, 0.0873, 0.5244], ["La", 0.4695, 0.6374, 0.1201], ["Sc", 0.0619, 0.23, 0.7793], ["O", 0.0545, 0.0432, 0.4553], ["O", 0.8333, 0.2648, 0.2659], ["O", 0.6714, 0.4879, 0.9093], ["O", 0.4262, 0.0763, 0.8782], ["O", 0.5958, 0.0772, 0.3674], ["O", 0.3439, 0.1551, 0.3189], ["La", 0.2097, 0.8067, 0.1486], ["La", 0.26, 0.4609, 0.3531], ["O", 0.1876, 0.283, 0.4802], ["La", 0.2302, 0.0181, 0.8693], ["Sc", 0.5919, 0.7781, 0.8263], ["Sc", 0.0718, 0.8777, 0.3919], ["Sc", 0.8326, 0.5125, 0.4835], ["O", 0.0973, 0.6448, 0.7827], ["O", 0.9754, 0.8203, 0.5522], ["O", 0.2615, 0.5242, 0.5378], ["O", 0.6287, 0.7158, 0.9954]]}, "run_times": ["r²SCAN and HSE06 on the channel's crystal in our DFT code (8 atoms): 8 s on 16 vCPUs (Intel Xeon).", "melt, quench and vibrations of the glass with PET-MAD, 6 runs (100 atoms): 1,692 to 2,012 s each on 4 vCPUs (AMD EPYC).", "r²SCAN relaxation of the glass in our DFT code, 6 runs (100 atoms): 200 to 399 s each on 16 vCPUs (AMD EPYC, Intel Xeon).", "levels of the glass in our DFT code, once with HSE06 and twice with dielectric-dependent PBE0, 6 runs (100 atoms): 235 to 506 s each on 16 vCPUs (AMD EPYC, Intel Xeon).", "melt and quench of the insulator on the channel with PET-MAD, 10 runs (275 atoms): 928 to 2,354 s each on 16 vCPUs (AMD EPYC, Intel Xeon).", "r²SCAN relaxation of the stack in our DFT code, 10 runs (371 atoms): 235 to 701 s each on 16 vCPUs (AMD EPYC, Intel Xeon)."]}